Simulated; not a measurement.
{"step": "CH3OH* + F* → CH3O* + HF*", "covered_by": "F*, 8 in the cell, or 7.1 a nm²", "face": "Mo(110)", "about": "Part of a network of reactions for the thermal atomic layer deposition of Mo on itself. The slab was cut from the crystal at rev-vdW-DF2's lattice (a = 3.149 Å), and is 6.7 Å thick, with its lowest 50% of atoms held. In rev-vdW-DF2's tests of this slab with Cl, CO and an adatom, a finer k-mesh than the energies' moved an energy of adsorption by up to 0.03 eV (1.5%), a wider cell (where the site was the same) by 0.02 eV (0.8%), and more held layers by 0.02 eV (0.9%), where the percentages are of those energies' mean size. ", "method": "Plane-wave PAW DFT in our DFT code. rev-vdW-DF2 made the structures and vibrations, from starts that learned potentials proposed, and r²SCAN+rVV10, optB88-vdW and RPBE are single points on those structures. optB88-vdW is close kin to rev-vdW-DF2, so their agreement shows little. RPBE has no dispersion, so it binds large fragments too weakly, to the slab and to each other. A star marks what is adsorbed. Energies are electronic, with no zero-point energy unless they say so. PET-MAD ran with D3 dispersion. The slab is Mo64, with its lowest 32 atoms held, in a cell of 1.12 nm² by 22.5 Å, with a dipole correction. Its k-mesh is 2×2 shifted for structures and 3×3 for energies, which are extrapolated from a Gaussian smearing of 0.2 eV. Each energy had a search for lower electronic states. rev-vdW-DF2's also tested for a magnet, and the other methods have spin only where it found one. In a bond or a structure the slab's atoms are marked (s) and the layer's (l), and z is from the slab's highest atom under the layer alone. Atoms count as bonded within 1.22 times the sum of their covalent radii plus 0.1 Å, and hollows of different stacking aren't told apart. Wavenumbers are with the slab held still, so by the reduced mass the stretch of a bond to one of its atoms is too low, by up to about half where that atom is much the lighter. The layer is held still too, so the stretch of a heavy atom's bond to one of its light atoms can be several times too low. The layer's copies are spectators, and whatever the equation names is added to them. Every structure has that same count, which stay whole on the slab but are arranged anew, and its energy is taken against the layer alone, as its own search arranged it, which needn't be the lowest way. What is added can squeeze the spectators into the rest of a small cell, which can cost more than on a wide face at this coverage. Only a metal atom that is added, bare or in a complex, may bond to spectators, and not if one of its ligands is their like. Any other bond to one counts as another species, and so as another step. Whether such a layer would form, or last at a process's temperature, isn't tested here. Each reactant and product is at its lowest found, in a cell of its own with the whole layer.", "the_layer_alone_in_rev-vdW-DF2": {"copies_by_their_bonds": {"F to 2 Mo": 8}}, "search": "The learned potential PET-MAD began 18 scans and 40 guesses with the bonds half made, tried tops in 64 further arrangements of the spectators, and refined the lowest. DFT tried 3 of its lowest paths, and a lower one may exist. Moves between sites, of the spectators too, are taken to be faster than the step.", "known_errors": ["Against 15 barriers of small molecules on Ru, Rh, Ir and NiAl, derived from measurements (three are those of functionals that match molecular beams, one of them RPBE), the mean absolute error was 0.41 eV (46% of the mean size) in rev-vdW-DF2, 0.50 (55%) in r²SCAN+rVV10, 0.35 (39%) in optB88-vdW and 0.16 (18%) in RPBE. On average rev-vdW-DF2 put the 7 from the gas 0.56 eV (77%) too low, the 5 splittings on the surface 0.29 eV (31%) too low and the 3 recombinations 0.28 eV (22%) too high. In rev-vdW-DF2, 29 differences between them of over 0.2 eV (0.87 on average) were 58% off, and 86% had the right sign. So rev-vdW-DF2 missed our pass mark (0.2 eV and 25%, with differences under 50% off and 85% right in sign). RPBE met it. Trends between faces are barely tested. No measured case had a halogen, a precursor or a large ligand, or was on Mo or a silicide.", "That check is of clean faces. Among spectators only two values were checked, water's binding among O on Ru and CO's barrier to burning among O on Rh (with 0.44 of a layer, against the measured 0.5), and the mean absolute error was 0.18 eV (20% of the mean size) in rev-vdW-DF2, 0.33 (37%) in r²SCAN+rVV10, 0.18 (21%) in optB88-vdW and 0.27 (30%) in RPBE. These are too few for a pass.", "A lower arrangement may exist. A fragment that is no step's reactant has seldom had such a start.", "Of 161 random states and tops on covered faces, a search twice as long from another seed found one lower by over 0.1 eV for 29 (18%), by 1.12 eV at most, and only a higher one for 25. It found one for 1 of the 2 that had none.", "In 14 random cases with no spin in the narrower cells, VASP's r²SCAN+rVV10 gave the saddles' heights over their two ends within 0.008 eV of this program's on average (1.0% of their mean size), and 0.04 eV at worst."], "outcome": "The top is a saddle that was converged on DFT's forces, with a negative curvature along its mode. DFT relaxations from its two sides gave the structures before and after it. Those could stop at 0.05 eV/Å, so either may be a shelf and no true minimum.", "top_above_the_reactants_eV": {"covered": {"rev-vdW-DF2": 0.49, "r²SCAN+rVV10": 0.59, "optB88-vdW": 0.49, "RPBE": 0.32, "range": "0.27 eV, 57% of their mean size (0.10 eV without RPBE)"}, "clean": {"rev-vdW-DF2": 0.43, "r²SCAN+rVV10": 0.49, "optB88-vdW": 0.45, "RPBE": 0.52}}, "top_above_the_products_eV": {"covered": {"rev-vdW-DF2": 0.46, "r²SCAN+rVV10": 0.54, "optB88-vdW": 0.43, "RPBE": 0.24, "range": "0.30 eV, 72% of their mean size (0.11 eV without RPBE)"}, "clean": {"rev-vdW-DF2": 0.32, "r²SCAN+rVV10": 0.31, "optB88-vdW": 0.3, "RPBE": 0.34}}, "reaction_energy_eV": {"covered": {"rev-vdW-DF2": 0.02, "r²SCAN+rVV10": 0.05, "optB88-vdW": 0.07, "RPBE": 0.08, "range": "0.06 eV, of values near zero (0.05 eV without RPBE)", "signs": "too near zero to tell"}, "clean": {"rev-vdW-DF2": 0.11, "r²SCAN+rVV10": 0.18, "optB88-vdW": 0.15, "RPBE": 0.17}}, "rise_of_the_top_from_the_clean_face_eV": {"rev-vdW-DF2": 0.27, "r²SCAN+rVV10": 0.15, "optB88-vdW": 0.25, "RPBE": 0.36, "range": "0.21 eV, 82% of their mean size (0.12 eV without RPBE)", "signs": "agree"}, "rates": {"about": "By transition-state theory, at kT/h over the highest in free energy of the top and the two sides, with no tunnelling, diffusion or count of equivalent paths. Where two fragments meet, a constant is per site, and is to be multiplied by both coverages. The adsorbate's atoms vibrate harmonically on a rigid slab, with imaginary modes and those under 50 cm⁻¹ raised to that, which understates the entropy of what is loosely bound. They leave out the layer's own vibrations and the entropy of its arrangements.", "°C": [200, 300, 400], "forward": {"rev-vdW-DF2_zero_point_change_to_the_top_eV": -0.1, "rev-vdW-DF2_prefactor_over_the_top_at_300_°C_per_s": "1.8e+14", "log10_rate_constant_per_s": {"rev-vdW-DF2": [10.0, 10.9, 11.5], "r²SCAN+rVV10": [8.9, 9.9, 10.7], "optB88-vdW": [10.0, 10.8, 11.4], "RPBE": [11.8, 12.3, 12.7], "range": [2.9, 2.4, 2.0], "range_without_RPBE": [1.1, 1.0, 0.8]}}, "backward": {"rev-vdW-DF2_zero_point_change_to_the_top_eV": -0.06, "rev-vdW-DF2_prefactor_over_the_top_at_300_°C_per_s": "1.7e+14", "log10_rate_constant_per_s": {"rev-vdW-DF2": [9.8, 10.7, 11.3], "r²SCAN+rVV10": [8.9, 10.0, 10.7], "optB88-vdW": [10.2, 11.0, 11.6], "RPBE": [12.1, 12.6, 12.9], "range": [3.2, 2.6, 2.2], "range_without_RPBE": [1.3, 1.0, 0.9]}}}, "in_rev-vdW-DF2": {"apart": {"CH3OH*": "O to 2 Mo", "F*": "F to 2 Mo", "CH3O*": "O to 3 Mo", "HF*": "F to 1 Mo"}, "along_the_path": {"before": {"eV_against_the_top_on_the_structures_mesh": -0.46, "parting_O5–H6_Å": 1.01, "forming_H6–F7_Å": 1.5, "bonded": "O to 2 Mo; F to 2 Mo"}, "top": {"eV_against_the_top_on_the_structures_mesh": 0.0, "parting_O5–H6_Å": 2.16, "forming_H6–F7_Å": 0.94, "bonded": "O to 2 Mo"}, "after": {"eV_against_the_top_on_the_structures_mesh": -0.13, "parting_O5–H6_Å": 3.27, "forming_H6–F7_Å": 0.94, "bonded": "O to 2 Mo"}}, "at_the_top": {"bonds_to_the_slab_Å": {"O5–Mo(s)": [2.1, 2.11]}, "own_bonds_Å": {"C1–H2": 1.1, "C1–H3": 1.11, "C1–H4": 1.1, "C1–O5": 1.44, "H6–F7": 0.94}, "bader_charge_e": -0.58, "bader_charges_e": {"C1": 0.45, "H2": 0.04, "H3": 0.01, "H4": 0.06, "O5": -1.11, "H6": 0.7, "F7": -0.72}, "work_function_eV": {"the_layer_alone": 5.54, "with_it": 5.21}, "wavenumbers_cm-1": "303i 51 70 99 124 134 146 228 355 392 529 961 1109 1133 1404 1420 1433 2880 2981 3030 3746", "to_the_nearest_spectators_Å": ["H6–F(l) 2.16", "H3–F(l) 2.74", "O5–F(l) 2.99"], "structure_Å": "C1 0.00 0.00 2.85; H2 0.88 0.23 3.47; H3 0.02 -1.07 2.59; H4 -0.92 0.23 3.41; O5 0.05 0.82 1.67; H6 0.02 2.65 2.79; F7 -0.69 3.13 3.20; Mo(s) 1.33 0.64 0.01; Mo(s) -1.35 0.90 0.09; F(l) 1.71 3.26 1.59; F(l) -2.02 -2.48 1.43; F(l) -2.83 0.03 1.49"}}, "doubts": ["Some of these results are doubtful; see the notes after them."], "notes_on_the_results": {"doubts": ["In rev-vdW-DF2 1 of 5 starts of HF* didn't stay as they were. The lowest of those bonded to a spectator, or changed or pushed off one, 0.15 eV below the given state, which may be short-lived."]}, "run_times": ["a search for a fragment's layers with the learned potential PET-MAD (90 atoms): 5,253 s on 16 vCPUs (AMD EPYC).", "anneals by molecular dynamics, and relaxations with a learned potential, and not DFT (72 atoms): 98 s on one shared H100.", "relaxations with a learned potential, and not DFT (72 atoms): 1 s on one shared H100.", "rev-vdW-DF2 relaxation of a slab in our DFT code, 5 runs (72 atoms): 40 to 276 s each on 16 vCPUs (AMD EPYC, Intel Xeon).", "rev-vdW-DF2 single point on a slab in our DFT code, with a search for lower electronic states, 3 runs (72 to 79 atoms): 21 to 678 s each on 16 vCPUs (AMD EPYC, Intel Xeon).", "a search for a fragment's poses with the learned potential PET-MAD (70 atoms): 112 s on 16 vCPUs (AMD EPYC).", "a search for a step's saddles with the learned potential PET-MAD, 2 runs (71 to 79 atoms): 1,174 to 2,117 s each on 16 vCPUs (AMD EPYC, Intel Xeon).", "a search for a fragment's poses among spectators with the learned potential PET-MAD (78 atoms): 224 s on 16 vCPUs (Intel Xeon).", "rev-vdW-DF2 search for a saddle and its ends in our DFT code, with the learned potential PET-MAD choosing the steps (79 atoms): 1,219 s on 16 vCPUs (AMD EPYC).", "r²SCAN+rVV10 single point on a slab in our DFT code, with a search for lower electronic states, 2 runs (72 to 79 atoms): 111 to 171 s each on 16 vCPUs (AMD EPYC).", "optB88-vdW single point on a slab in our DFT code, with a search for lower electronic states, 2 runs (72 to 79 atoms): 48 to 164 s each on 16 vCPUs (AMD EPYC, Intel Xeon).", "RPBE single point on a slab in our DFT code, with a search for lower electronic states, 2 runs (72 to 79 atoms): 32 to 44 s each on 16 vCPUs (AMD EPYC).", "rev-vdW-DF2 force constants of an adsorbate by finite differences in our DFT code, 2 runs (79 atoms): 379 to 916 s each on 16 vCPUs (Intel Xeon)."]}